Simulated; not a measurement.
{"formula": "CaGa4O7", "space_group": "Pmn2_1", "property": "effective masses", "method": {"name": "r²SCAN without spin–orbit coupling or phonons, as the bare bands' conductivity masses, averaged over each edge's carriers at 300 K", "program": "The DFT code and BoltzTraP2 26.3.1", "known_error": "We have no test on bands as narrow as its holes', whose masses depend strongly on the functional, and whose real carriers often hop as small polarons, while in our tests the electrons' masses of 12 semiconductors were 8% off HSE06's."}, "notes": ["A carrier's mass is the harmonic mean over directions.", "The distance to the next band is the least at one k-point, among the states within 0.1 eV of the edge.", "Coordinates of k are in the reciprocal axes of the conventional cell.", "The remaining notes are on the crystal's structure and ground state.", "The gap in r²SCAN is typically 20 to 30% too narrow, by our tests."], "caution": "The crystal's structure or ground state is in some doubt; see the notes after the results.", "structure": {"cell": {"a": 13.138, "b": 5.233, "c": 4.945}, "sites": [["Ca", "2a", 0, 0.057, 0], ["Ga", "4b", 0.1176, 0.6608, 0.462], ["Ga", "4b", 0.2483, 0.1752, 0.4467], ["O", "2a", 0, 0.802, 0.3426], ["O", "4b", 0.124, 0.7597, 0.8193], ["O", "4b", 0.129, 0.3279, 0.3617], ["O", "4b", 0.23, 0.8387, 0.3195]], "relaxed_in": "r²SCAN", "starting_structure": "a calculated one from the Alexandria database"}, "values": {"electron_mass_mₑ": 0.38, "electron_masses_by_direction_mₑ": {"along c": 0.37, "along b": 0.38, "along a": 0.39}, "electron_density_of_states_mass_mₑ": 0.37, "effective_density_of_conduction_states_at_300_K_per_cm3": 5.7e+18, "conduction_bottom_at": "Γ", "distance_to_the_next_conduction_band_eV": 0.97, "hole_mass_mₑ": 5.3, "hole_masses_by_direction_mₑ": {"along c": 2.2, "along a": 13, "along b": 36}, "hole_density_of_states_mass_mₑ": 8.3, "effective_density_of_valence_states_at_300_K_per_cm3": 6e+20, "valence_top_at": "zone-boundary point k = (0, 0.5, 0)", "distance_to_the_next_valence_band_eV": 0.0}, "ground_state": {"method": "r²SCAN", "program": "dft", "energy_above_hull_meV_per_atom": 109, "magnetic_order": "none"}, "notes_on_the_results": {"notes": ["The remaining notes are on the crystal's structure and ground state.", "The crystal lies 109 meV per atom above another structure of this formula, a measured one (COD 2002230) in space group C2/c."]}, "run_times": {"this_property": ["r²SCAN single point with band energies, 5 runs (24 atoms, 32 k-points): from 18 s (bands at 40 k-points) to 50 s (bands at 320 k-points) on 16 vCPUs (AMD EPYC), summing to 3.2 min.", "r²SCAN single point with band energies, 2 runs (24 atoms, 32 k-points): 19 s (bands at 1 k-point) and 24 s (bands at 4 k-points) on 4 vCPUs (AMD EPYC).", "BoltzTraP2, band interpolation and Boltzmann transport (24 atoms, 9 bands, 288 irreducible k-points): 19 s on 4 vCPUs (AMD EPYC).", "Together these used 55 vCPU-minutes."]}}